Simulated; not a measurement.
{"material": "amorphous Si₈₈Zr₁₂ oxide", "nominal_atomic_percent": {"O": 66.67, "Si": 29.33, "Zr": 4.0}, "how_its_cells_were_made": "The learned potential PET-MAD-S 1.6 cooled 6 melts of about 99 atoms (starting temperature 4000 to 4500 K) at 88 to 99 K/ps, with its pressure corrected to DFT's, to 45% of their starting temperature, and then to 300 K in a few ps. VASP, in r²SCAN+rVV10 without spin, then relaxed each glass's atoms and volume at 0 K. Springs kept the hot anions from pairing. So fast a quench leaves more disorder than a real glass has, and the composition may really crystallise or unmix.", "cell": "Number 4 of 6. One cell's values scatter about the glass's.", "atoms_in_the_cell": {"O": 66, "Si": 29, "Zr": 4}, "structure": {"method": "A learned potential's quench, last relaxed in r²SCAN+rVV10 by our DFT code.", "cubic_cell_side_angstrom": 11.59, "positions_angstrom": {"O": [[5.52, 7.29, 10.92], [2.99, 7.55, 10.42], [7.12, 5.96, 8.68], [4.16, 10.87, 9.98], [4.36, 1.0, 0.39], [5.82, 3.82, 4.37], [10.32, 6.04, 6.23], [9.72, 6.26, 8.86], [1.14, 6.88, 5.51], [3.93, 10.77, 7.2], [6.28, 6.48, 4.55], [6.37, 8.41, 2.55], [8.27, 6.89, 2.79], [0.54, 7.65, 11.13], [0.17, 10.8, 3.46], [1.94, 3.25, 9.03], [10.49, 9.76, 8.24], [4.62, 9.87, 4.67], [6.1, 2.81, 11.21], [0.87, 2.5, 6.66], [7.22, 11.08, 4.19], [8.7, 10.83, 9.72], [2.28, 3.55, 4.7], [10.71, 7.12, 3.83], [11.26, 3.21, 4.41], [6.29, 10.77, 8.49], [7.41, 1.41, 9.4], [8.59, 2.93, 4.34], [11.17, 9.33, 1.46], [11.31, 4.41, 8.06], [3.93, 5.29, 9.59], [5.14, 0.93, 3.41], [7.72, 8.55, 4.89], [9.97, 8.87, 10.79], [8.19, 6.83, 11.01], [9.02, 10.47, 6.07], [6.37, 1.59, 6.14], [10.07, 2.38, 2.23], [9.4, 9.81, 3.45], [3.39, 3.18, 11.04], [10.28, 6.93, 1.21], [1.33, 7.05, 8.52], [6.25, 5.51, 1.42], [8.27, 8.39, 8.89], [11.51, 11.13, 6.14], [4.07, 2.84, 6.55], [9.81, 11.55, 1.56], [4.83, 1.32, 8.39], [6.49, 11.2, 11.08], [6.16, 3.6, 7.9], [8.71, 4.33, 7.38], [9.88, 4.84, 2.89], [2.16, 10.25, 5.23], [4.27, 5.57, 3.12], [4.09, 5.4, 5.66], [10.86, 8.61, 5.95], [8.67, 1.93, 0.05], [1.56, 5.3, 10.53], [3.82, 5.73, 0.56], [1.39, 1.11, 4.56], [2.19, 4.67, 7.01], [8.02, 3.84, 9.85], [4.79, 10.22, 1.16], [4.62, 3.4, 1.66], [3.51, 8.36, 6.52], [7.59, 1.36, 2.34]], "Si": [[11.13, 7.15, 5.38], [9.84, 6.41, 2.68], [10.87, 8.19, 0.36], [8.29, 6.85, 9.4], [5.22, 5.28, 4.41], [10.53, 10.42, 2.47], [8.98, 1.39, 1.56], [1.08, 3.65, 7.75], [8.34, 10.04, 4.66], [1.52, 6.9, 10.14], [4.15, 6.49, 10.74], [7.12, 7.6, 3.75], [2.72, 4.23, 10.07], [4.73, 11.29, 8.5], [4.89, 11.15, 11.45], [7.57, 2.49, 10.61], [4.64, 2.56, 0.27], [0.99, 2.58, 5.02], [5.45, 2.29, 7.24], [3.24, 4.01, 5.89], [7.23, 11.42, 9.64], [7.46, 4.38, 8.42], [10.47, 10.01, 6.64], [0.91, 11.19, 4.84], [9.89, 3.34, 3.52], [10.01, 5.27, 7.61], [4.72, 5.01, 1.69], [3.59, 9.86, 5.89], [9.4, 9.44, 9.4]], "Zr": [[6.85, 7.23, 0.79], [5.47, 10.69, 3.09], [2.44, 6.82, 6.9], [6.76, 1.97, 4.17]]}}, "density": {"method": "The volume that VASP's r²SCAN+rVV10 gave after the learned potential's quench.", "known_error": "It was 4% from the measured density (root mean square) in 45 oxide glasses and dense films.", "g_per_cm3": 2.38}, "thermal_conductivity": {"method": "Calculated by the harmonic theory of Allen and Feldman, in r²SCAN+rVV10 without spin, by our plane-wave PAW DFT code. That relaxed the cell's atoms again at its volume, to 0.003 eV/Å, and found its force constants by perturbation theory, at 500 eV and Γ. They were interpolated to 4×4×4 wavevectors, with the long-ranged forces of the Born charges. A mode's diffusivity sums its couplings to the others by the heat flux, and we gave that sum's delta function a Gaussian's standard deviation of 1.5 meV, which is four spacings of the lower half of the modes. The modes have Bose–Einstein statistics, and the structure is frozen at every temperature. Anharmonicity, the long free paths of sound waves, any electrons' heat and a film's interfaces are left out.", "known_error": "It usually reads low, and it failed its check on films. For about 55 bulk oxide glasses at room temperature, it gave a median 0.8 of the measured value, and 0.65 to 1.1 for eight in ten. About a quarter of those were measured as diffusivities, which we multiplied by our own heat capacities. For 19 oxide and nitride films the median was 0.8 too, but that range was 0.5 to 1.6, and it predicted the changes between one laboratory's films no better than assuming none. In–Zn and In–Ga–Zn oxides read 0.45 to 0.75, and no oxide of Hf or Zr could be checked. Other temperatures are nearly unchecked, and the cold values can be much lower still, as Si₃N₄'s was at 100 K.", "at_300_k_w_per_m_k": 0.771, "along_x_y_and_z_at_300_k_w_per_m_k": [0.752, 0.748, 0.811], "by_temperature_w_per_m_k": {"100 K": 0.402, "150 K": 0.545, "200 K": 0.644, "250 K": 0.716, "300 K": 0.771, "400 K": 0.847, "500 K": 0.897, "600 K": 0.929}}, "dielectric_response": {"method": "Perturbation theory in r²SCAN+rVV10 by our DFT code, on a shifted 2×2×2 mesh, with the ions' part from the harmonic modes at Γ. One soft mode can dominate that part in a cell.", "known_error": "These weren't themselves checked against measurements. In 356 oxide cells both constants were a median 2% above those of a method in VASP, whose static constant erred by about 25% against measured oxides. That one was 1.6 to 1.8 times too high for five of nine films with much La or Zr, and only 0.4 to 0.6 of the four highest measured constants, those of Nb₂O₅, SrTa₂O₆, LaLuO₃ and a bismuth borate.", "electronic_dielectric_constant": 2.26, "static_dielectric_constant": 4.57, "mean_born_charges_e": {"O": -1.68, "Si": 3.24, "Zr": 4.21}}, "run_times": ["r²SCAN+rVV10 relaxation, perturbation theory with a field and Allen–Feldman sums in our DFT code (99 atoms): 503 s on 16 vCPUs (AMD EPYC)."]}